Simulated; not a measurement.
{"material": "amorphous SiO₂/largely crystalline HfO₂ with an oxide layer of 75% Y and 25% Tl", "family": "dipole layers between amorphous silica and largely crystalline hafnia", "design": {"dopant": "Tl", "codopant": "Y", "share": 75}, "added_cations_1e14_per_cm2": {"Tl": 1.81, "Y": 5.44}, "method": "Learned potentials made this structure. NEP89 quenched the two films, and PET-MAD relaxed them, and then, with every mass set to 25 u, melted the middle of the stack at 5000 K, held it at 3200 K for 4.5 ps, cooled it to 1400 K in 9 ps and then to 100 K, and relaxed it. r²SCAN at 500 eV (PAW, Γ point, dipole correction) then relaxed it for up to 12 steps, towards 0.12 eV/Å. Atoms tagged 0 stayed where the potentials put them, and those tagged 2 moved as one body. The undoped stacks' and crystalline oxides' values were calculated beforehand in the DFT code, with the same PAW files. A threshold shift is the vacuum step of a blank, which is the same stack with a layer of HfO₂, less this stack's.", "check_against_measurements": "This method missed its check: for six elements, differences between mean shifts were 0.32 V off, where 0.25 was allowed and predicting no change gives 0.44. That supports a large change's direction, and not its size. The other quantities are unchecked. No measured shift was compared for Tl. Measured with Y alone, in other stacks: −0.14 V for 0.1 nm of its oxide, and −0.22 V for 0.7 nm (Zheng et al., IEEE Transactions on Electron Devices, 2022).", "limits": "There is no silicon channel, gate metal or fixed charge, and the layer was put at the interface by hand. The potentials have no explicit long-range electrostatics. PET-MAD's energies favour large dipoles more than r²SCAN's do, so it probably exaggerates differences between layers. The slab's free faces can set its gap. The melt's height is fixed by an assumed volume for each oxide, which the added thickness mostly repeats.", "note": "This is one small glass. Its step scatters from glass to glass by 0.6 to 1.2 V, depending on the layer, so only the mean of many is a prediction. A state's shares are as the DFT code divides it among the atoms, and another division would give other shares.", "zero_of_the_shifts": "The blank only adds HfO₂ to HfO₂, which should shift nothing, yet its vacuum step lies 0.26 ± 0.05 V from that of the stack with no layer, for an unknown cause. So the zero of these shifts is unsure by about that much, and those from the blank were mostly more negative than the measured ones.", "threshold_shift_of_all_cells_V": {"mean": -0.614, "standard_error": 0.071, "cells": 126, "mean_from_the_stack_with_no_layer": -0.345}, "r2SCAN": {"vacuum_step_hafnia_less_silica_eV": -2.815, "slab_gap_eV": 2.425, "highest_filled_state_shares": {"O": 0.85, "Si": 0.04, "Hf": 0.0, "Y": 0.0, "Tl": 0.11}, "lowest_empty_state_shares": {"O": 0.4, "Si": 0.0, "Hf": 0.59, "Y": 0.01, "Tl": 0.0}, "threshold_shift_V": 2.041, "largest_force_left_eV_per_angstrom": 0.108, "dopants": {"Tl": {"effective_coordination_number": 3.92, "oxygen_bond_angstrom": 2.516, "share_of_its_oxygens_on_Si": 0.62, "share_of_its_oxygens_on_Hf": 0.38}, "Y": {"effective_coordination_number": 5.08, "oxygen_bond_angstrom": 2.264, "share_of_its_oxygens_on_Si": 0.3, "share_of_its_oxygens_on_Hf": 0.81}}, "Si_O_Si_bridges": 42, "oxygens_on_one_Si": 12, "O_O_bonds": 0}, "structure_from_the_learned_potentials": {"cell_angstrom": [10.5, 10.5, 29.0], "elements": "O O O O O O Si O O O O Si O Si O O O O O O Si Si O O O Si O O Si Si O O Si O O O Si Si O O O Si O Si O Si O O O O O Si Si Si O O Si Si O Si O Si O Si O O O Si O O O Si O O O Hf O O O Hf Hf Hf O O O Hf Hf O O O O O O O O O O O Hf O O Hf O Hf O Hf O O Hf Hf O O Hf O O Hf Hf Hf O O O O O Hf Hf Hf O O O O O O Hf O O O Hf Hf O O Hf Hf O O O Y O O O Tl O Y Y Tl O Y O O Y Y O O", "tags": "100011010110110101000100011010111101001101001011100110001101101100100010121122221211212212122221111112212112212121122112222121111212211211122212111111111111111111", "positions_angstrom": [[0.86, 6.574, 12.54], [0.661, 9.747, 8.125], [6.392, 0.08, 5.86], [7.056, 6.276, 7.75], [0.291, 5.49, 15.436], [6.61, 4.356, 9.6], [3.548, 4.322, 8.372], [9.751, 3.005, 15.298], [1.014, 5.761, 5.502], [1.3, 0.03, 10.737], [6.459, 7.927, 13.053], [2.032, 4.522, 5.801], [3.733, 6.773, 11.586], [6.33, 9.22, 9.87], [0.21, 8.219, 6.007], [8.669, 2.065, 9.372], [8.786, 9.761, 6.85], [3.486, 5.409, 9.527], [6.623, 9.384, 8.274], [3.448, 2.837, 9.019], [7.683, 5.137, 8.681], [3.575, 8.207, 10.809], [4.848, 4.446, 7.402], [6.923, 8.059, 5.924], [3.56, 4.6, 5.149], [10.226, 6.264, 9.501], [4.823, 4.213, 11.478], [0.083, 6.417, 7.913], [1.756, 9.805, 9.327], [8.781, 2.547, 7.874], [7.354, 8.118, 10.546], [2.442, 4.53, 11.941], [2.372, 0.166, 11.996], [3.26, 9.272, 11.998], [0.452, 0.403, 5.746], [6.408, 0.276, 14.12], [10.4, 6.648, 6.303], [6.131, 1.59, 6.427], [0.463, 5.099, 10.422], [8.851, 7.051, 12.45], [1.228, 3.154, 5.352], [0.932, 5.051, 11.989], [7.602, 1.926, 6.986], [0.953, 1.858, 6.313], [10.38, 7.656, 10.344], [5.069, 4.354, 5.796], [8.686, 5.869, 9.689], [4.895, 8.464, 9.967], [8.667, 4.528, 17.201], [2.431, 1.623, 6.922], [10.278, 2.245, 7.367], [0.418, 4.028, 14.763], [8.645, 3.068, 16.468], [3.51, 1.493, 8.115], [5.62, 2.829, 5.475], [5.017, 1.381, 7.581], [7.331, 7.237, 11.906], [6.436, 4.259, 11.205], [8.871, 6.285, 5.817], [3.634, 5.223, 11.113], [0.268, 4.079, 13.138], [7.275, 6.494, 6.158], [6.834, 5.694, 11.826], [10.267, 7.654, 11.972], [2.263, 4.556, 7.413], [8.531, 4.134, 7.742], [6.299, 0.067, 10.733], [10.399, 9.663, 6.679], [6.222, 5.468, 5.403], [3.064, 0.186, 8.924], [10.479, 9.042, 12.698], [7.186, 9.444, 6.739], [1.656, 0.286, 13.497], [3.923, 0.02, 23.839], [7.481, 7.24, 20.192], [9.385, 8.033, 19.67], [9.159, 2.873, 21.837], [7.419, 8.079, 23.793], [7.425, 0.022, 23.842], [5.67, 4.121, 23.421], [5.522, 3.079, 19.703], [7.422, 1.462, 22.316], [3.97, 0.033, 16.46], [7.36, 1.889, 20.091], [3.92, 2.827, 23.788], [0.487, 9.364, 14.605], [3.925, 6.707, 22.315], [9.172, 0.343, 22.028], [5.789, 7.03, 17.982], [3.92, 5.27, 23.847], [4.939, 7.956, 15.515], [2.165, 2.867, 21.836], [0.425, 5.266, 23.851], [9.167, 8.121, 21.836], [5.674, 0.344, 22.024], [7.155, 2.831, 15.93], [8.845, 9.876, 19.005], [8.952, 1.99, 17.737], [2.094, 2.769, 19.732], [6.83, 4.385, 19.07], [0.93, 4.003, 18.745], [5.675, 9.372, 23.413], [5.668, 2.87, 21.833], [4.062, 0.405, 18.502], [7.42, 5.271, 23.851], [9.283, 6.567, 16.152], [3.719, 3.921, 19.154], [0.415, 2.824, 23.792], [9.169, 4.121, 23.426], [5.641, 7.928, 19.684], [5.674, 5.591, 22.031], [5.843, 9.905, 19.298], [7.422, 6.71, 22.321], [3.958, 6.912, 20.24], [0.781, 9.049, 19.17], [2.176, 9.369, 23.414], [0.426, 6.704, 22.319], [5.846, 1.316, 15.672], [4.745, 4.71, 16.648], [2.181, 8.116, 21.829], [7.415, 2.828, 23.794], [3.929, 8.077, 23.787], [9.173, 5.594, 22.039], [2.138, 7.617, 19.554], [3.922, 1.458, 22.314], [6.452, 5.353, 17.25], [0.424, 6.73, 20.226], [1.967, 8.318, 15.274], [6.967, 10.341, 16.688], [0.43, 8.075, 23.786], [5.557, 1.783, 18.044], [2.174, 5.589, 22.029], [9.173, 9.373, 23.419], [0.3, 1.76, 20.11], [9.311, 8.394, 15.307], [0.423, 0.016, 23.844], [7.335, 0.512, 18.508], [3.441, 8.389, 16.544], [3.949, 1.555, 20.219], [2.17, 0.341, 22.025], [0.421, 1.456, 22.318], [2.171, 4.12, 23.421], [3.518, 8.988, 18.642], [5.675, 8.119, 21.829], [2.476, 6.837, 17.687], [2.516, 1.42, 15.148], [0.673, 0.27, 16.04], [1.821, 3.484, 15.409], [4.445, 2.094, 14.588], [4.895, 5.843, 14.019], [3.389, 1.378, 11.934], [0.246, 0.407, 18.178], [9.203, 3.46, 19.524], [9.042, 1.313, 11.429], [9.286, 7.076, 17.995], [2.667, 4.729, 17.233], [2.293, 1.401, 18.199], [6.941, 2.951, 11.951], [6.918, 8.721, 14.953], [5.504, 1.309, 12.288], [2.352, 8.334, 9.727], [7.372, 6.379, 15.715]]}, "structure_after_r2SCAN": {"cell_angstrom": [10.5, 10.5, 29.0], "elements": "O O O O O O Si O O O O Si O Si O O O O O O Si Si O O O Si O O Si Si O O Si O O O Si Si O O O Si O Si O Si O O O O O Si Si Si O O Si Si O Si O Si O Si O O O Si O O O Si O O O Hf O O O Hf Hf Hf O O O Hf Hf O O O O O O O O O O O Hf O O Hf O Hf O Hf O O Hf Hf O O Hf O O Hf Hf Hf O O O O O Hf Hf Hf O O O O O O Hf O O O Hf Hf O O Hf Hf O O O Y O O O Tl O Y Y Tl O Y O O Y Y O O", "tags": "100011010110110101000100011010111101001101001011100110001101101100100010121122221211212212122221111112212112212121122112222121111212211211122212111111111111111111", "positions_angstrom": [[0.934, 6.797, 12.463], [0.661, 9.747, 8.125], [6.392, 0.08, 5.86], [7.056, 6.276, 7.75], [-0.059, 6.117, 15.34], [6.58, 4.447, 9.63], [3.548, 4.322, 8.372], [9.423, 3.664, 15.273], [1.014, 5.761, 5.502], [1.259, 0.101, 10.682], [6.536, 8.273, 13.017], [2.032, 4.522, 5.801], [3.721, 6.852, 11.571], [6.345, 9.368, 9.866], [0.21, 8.219, 6.007], [8.669, 2.09, 9.379], [8.786, 9.761, 6.85], [3.498, 5.401, 9.542], [6.623, 9.384, 8.274], [3.448, 2.837, 9.019], [7.683, 5.137, 8.681], [3.564, 8.31, 10.841], [4.848, 4.446, 7.402], [6.923, 8.059, 5.924], [3.56, 4.6, 5.149], [10.197, 6.353, 9.488], [4.842, 4.3, 11.532], [0.083, 6.417, 7.913], [1.743, 9.827, 9.312], [8.781, 2.547, 7.874], [7.454, 8.368, 10.554], [2.42, 4.639, 11.978], [2.322, 0.295, 11.93], [3.172, 9.38, 12.01], [0.452, 0.403, 5.746], [6.02, 0.86, 13.938], [10.4, 6.648, 6.303], [6.131, 1.59, 6.427], [0.487, 5.231, 10.407], [8.866, 7.135, 12.428], [1.228, 3.154, 5.352], [0.936, 5.256, 11.964], [7.602, 1.926, 6.986], [0.953, 1.858, 6.313], [10.327, 7.768, 10.302], [5.069, 4.354, 5.796], [8.674, 5.896, 9.695], [4.935, 8.589, 10.092], [8.191, 5.221, 17.072], [2.431, 1.623, 6.922], [10.278, 2.245, 7.367], [0.128, 4.623, 14.75], [8.219, 3.768, 16.328], [3.51, 1.493, 8.115], [5.62, 2.829, 5.475], [5.017, 1.381, 7.581], [7.363, 7.483, 11.903], [6.464, 4.505, 11.244], [8.871, 6.285, 5.817], [3.631, 5.289, 11.134], [0.145, 4.424, 13.134], [7.275, 6.494, 6.158], [6.695, 6.008, 11.772], [10.259, 7.807, 11.937], [2.263, 4.556, 7.413], [8.531, 4.134, 7.742], [6.289, 0.283, 10.617], [10.399, 9.663, 6.679], [6.222, 5.468, 5.403], [3.064, 0.186, 8.924], [10.405, 9.196, 12.672], [7.186, 9.444, 6.739], [1.524, 0.583, 13.353], [3.451, 0.918, 23.695], [6.971, 8.12, 20.02], [8.923, 8.848, 19.506], [8.687, 3.771, 21.694], [6.947, 8.978, 23.65], [6.953, 0.92, 23.698], [5.198, 5.019, 23.278], [5.089, 3.901, 19.536], [6.95, 2.36, 22.173], [3.636, 0.739, 16.319], [6.911, 2.729, 19.956], [3.448, 3.725, 23.645], [0.27, 9.868, 14.518], [3.453, 7.605, 22.172], [8.7, 1.241, 21.884], [5.157, 8.036, 17.778], [3.447, 6.168, 23.703], [4.638, 8.694, 15.227], [1.693, 3.765, 21.692], [-0.047, 6.165, 23.707], [8.695, 9.019, 21.692], [5.202, 1.242, 21.88], [6.822, 3.424, 15.67], [8.417, 10.685, 18.862], [8.513, 2.729, 17.622], [1.635, 3.556, 19.582], [6.401, 5.275, 19.041], [0.501, 4.807, 18.586], [5.202, 10.27, 23.27], [5.196, 3.768, 21.69], [3.63, 1.237, 18.329], [6.948, 6.17, 23.707], [8.922, 7.207, 16.077], [3.268, 4.724, 19.033], [-0.057, 3.723, 23.648], [8.697, 5.02, 23.282], [5.131, 8.849, 19.568], [5.202, 6.489, 21.888], [5.4, 10.793, 19.195], [6.95, 7.608, 22.178], [3.504, 7.764, 20.124], [0.312, 9.81, 18.891], [1.704, 10.267, 23.27], [-0.046, 7.602, 22.175], [5.483, 1.96, 15.462], [4.456, 5.542, 16.671], [1.709, 9.014, 21.686], [6.942, 3.726, 23.65], [3.457, 8.976, 23.643], [8.701, 6.493, 21.895], [1.689, 8.427, 19.375], [3.45, 2.356, 22.17], [6.056, 6.326, 17.291], [-0.036, 7.587, 20.101], [1.708, 8.911, 15.356], [6.584, 11.039, 16.582], [-0.042, 8.973, 23.642], [5.142, 2.605, 17.881], [1.701, 6.487, 21.885], [8.701, 10.271, 23.275], [-0.157, 2.593, 19.983], [9.029, 9.015, 15.251], [-0.049, 0.914, 23.701], [6.92, 1.326, 18.357], [3.296, 9.058, 16.479], [3.507, 2.388, 20.076], [1.698, 1.239, 21.881], [-0.051, 2.355, 22.175], [1.699, 5.018, 23.278], [3.104, 9.824, 18.581], [5.202, 9.017, 21.686], [2.146, 7.561, 17.631], [2.199, 2.064, 14.824], [0.358, 0.933, 15.81], [1.512, 4.098, 15.432], [4.086, 2.872, 14.524], [4.834, 6.321, 13.987], [3.332, 1.514, 11.851], [-0.166, 1.177, 17.903], [8.776, 4.245, 19.375], [9.018, 1.417, 11.423], [8.751, 7.743, 17.918], [2.305, 5.47, 17.11], [1.848, 2.182, 18.07], [7.062, 3.249, 11.996], [6.646, 9.384, 14.792], [5.455, 1.697, 11.961], [2.361, 8.373, 9.741], [7.002, 7.139, 15.685]]}, "run_times": ["melt and quench of 2 cells with the learned potential PET-MAD, 64 runs (162 atoms): 1,993 to 5,493 s each on 4 vCPUs (AMD EPYC, Intel Xeon).", "r²SCAN relaxation, 126 runs (162 atoms): 98 to 1,571 s each on 16 vCPUs (AMD EPYC, Intel Xeon).", "HSE06 single point, 3 runs (162 atoms): 834 to 1,563 s each on 16 vCPUs (Intel Xeon)."]}